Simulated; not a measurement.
{"series": "Knocking O, kicked with any ligands of its own, off rutile TiO₂, along the normal", "what_changes": "the face and its ending, and with them the slab", "about": "These values are gathered from the members' own records, and the series may have further members that aren't given here. A pair of members is compared in the methods that have both. The methods disagree on it if two put it in opposite orders, each by more than any stated margin, and it's otherwise too close to tell if one is within that margin. Signs are counted likewise. A percentage is null where the mean size is within the margin. Agreement between methods doesn't show that they're right.", "quantities": [{"quantity": "the least kick that takes it off, in eV", "methods_and_checks": ["Molecular dynamics in r²SCAN in VASP, on few k-points, with each threshold found to within 3%. Where surfaces are compared, each has one site, chosen for its few bonds to the host, and beside a foreign atom if any is. It needn't be the easiest site. A group's atoms all get the same velocity, and the threshold for a recoil of just one of them could be quite different. A sample was searched again in other functionals. Three thresholds in r²SCAN were checked against electron-beam damage. A threshold's largest part is the energy to free an atom, which was checked by 24 elements' cohesive energies, without zero-point or spin–orbit terms. In r²SCAN those are a mean of 0.36 eV (6%) off, and the differences between elements 0.51 eV (25%), of which 94% have the right sign. The three thresholds meet the marks that were set beforehand, and those differences miss theirs, of 20%. Neither check has a surface of this sort, so it's unchecked."], "members": [{"member": "a rearranged form of fluorinated rutile TiO₂(110), with terminal F and bridging F: O from atom 112, with 2 bonds to Ti", "r²SCAN": 12.3}, {"member": "bare rutile TiO₂(110): O from atom 120, with 2 bonds to Ti", "r²SCAN": 8.65}, {"member": "chlorinated rutile TiO₂(110), with 2.6 terminal Cl and 2.6 bridging Cl per nm²: O from atom 122, with 2 bonds to Ti", "r²SCAN": 8.29}]}, {"quantity": "the frozen removal energy, in eV", "methods_and_checks": ["In VASP, on few k-points. The energy to take the kicked atoms far away with every atom frozen, theirs and the slab's, as single points on the r²SCAN structure. The slab and the free atoms are each neutral, and each the lowest that a few starting spins led to. The other methods start from r²SCAN's electronic states, and only rVV10 has long-range dispersion. Nothing relaxes, so it's more than a desorption energy. It can't be measured."], "members": [{"member": "a rearranged form of fluorinated rutile TiO₂(110), with terminal F and bridging F: O from atom 112, with 2 bonds to Ti", "r²SCAN": 8.84, "r²SCAN+rVV10": 8.94, "PBEsol": 9.49, "RPBE": 8.21, "HSE06": 8.25}, {"member": "bare rutile TiO₂(110): O from atom 120, with 2 bonds to Ti", "r²SCAN": 8.17, "r²SCAN+rVV10": 8.27, "PBEsol": 8.54, "RPBE": 7.58, "HSE06": 8.02}, {"member": "chlorinated rutile TiO₂(110), with 2.6 terminal Cl and 2.6 bridging Cl per nm²: O from atom 122, with 2 bonds to Ti", "r²SCAN": 7.87, "r²SCAN+rVV10": 7.98, "PBEsol": 8.31, "RPBE": 7.29, "HSE06": 7.58}], "agreement": {"margin": 0.1, "all methods": {"on_each_member's_sign": {"agree": 3, "disagree": 0}, "on_each_pair's_order": {"agree": 3, "disagree": 0}}, "r²SCAN+rVV10 against r²SCAN": {"on_each_member's_sign": {"agree": 3, "disagree": 0}, "on_each_pair's_order": {"agree": 3, "disagree": 0}, "mean_difference": 0.103, "mean_absolute_difference_as_percent_of_the_mean_size": 1.2, "mean_absolute_difference_in_changes_between_members_as_percent_of_their_mean_size": 1.0}, "PBEsol against r²SCAN": {"on_each_member's_sign": {"agree": 3, "disagree": 0}, "on_each_pair's_order": {"agree": 3, "disagree": 0}, "mean_difference": 0.487, "mean_absolute_difference_as_percent_of_the_mean_size": 5.9, "mean_absolute_difference_in_changes_between_members_as_percent_of_their_mean_size": 28.9}, "RPBE against r²SCAN": {"on_each_member's_sign": {"agree": 3, "disagree": 0}, "on_each_pair's_order": {"agree": 3, "disagree": 0}, "mean_difference": -0.6, "mean_absolute_difference_as_percent_of_the_mean_size": 7.2, "mean_absolute_difference_in_changes_between_members_as_percent_of_their_mean_size": 5.2}, "HSE06 against r²SCAN": {"on_each_member's_sign": {"agree": 3, "disagree": 0}, "on_each_pair's_order": {"agree": 3, "disagree": 0}, "mean_difference": -0.343, "mean_absolute_difference_as_percent_of_the_mean_size": 4.1, "mean_absolute_difference_in_changes_between_members_as_percent_of_their_mean_size": 45.4}}}]}